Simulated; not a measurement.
{"formula": "IrP2", "space_group": "P2_1/c", "property": "lattice thermal conductivity", "of": {"temperature_K": 300}, "method": {"name": "the phonons' Boltzmann equation with three-phonon, four-phonon and isotope scattering, and wave-like tunnelling between branches, on forces from r²SCAN", "program": "The DFT code, phono3py 4.13 and FourPhonon 1.3, with our own scripts for the force constants", "known_error": "In our test of r²SCAN near 300 K on 44 crystals that are bonded in three dimensions, it lay typically 13% above single crystals' measured values and 50% above polycrystals', and one in ten was off by a factor of 2."}, "notes": ["The conductivity is a mean over directions, for the perfect lattice as it is at 0 K, whether or not that survives to this temperature.", "The force constants were fitted to the forces in 118 randomly displaced supercells, with Born charges found by perturbation theory with r²SCAN.", "The strongest bonds set the cubic forces' share, which says little of a loosely held atom.", "The carriers' medians are weighted by the heat that each mode carries, and that of the free path needn't be the product of the other two. These medians follow whichever modes still carry the heat, so more scattering can raise them.", "Branches are counted from the lowest at each wavevector.", "The phonons' mesh has 729 wavevectors, and a listed mode's share of the heat is that of all its equivalent wavevectors together. The modes nearest Γ also stand for the longer waves that the mesh misses, so their shares, and those of the lowest frequencies, depend on the mesh.", "The grains' walls are taken to scatter every phonon. The values by axis within one grain have the bulk crystal's tunnelling.", "An element's sites are numbered in the order in which the structure lists them.", "Wavevectors q are in the reciprocal axes of the conventional cell.", "The values leave out spin–orbit coupling."], "structure": {"cell": {"a": 5.771, "b": 5.806, "c": 5.87, "beta": 111.32}, "sites": [["Ir", "4e", 0.2278, 0.0011, 0.2085], ["P", "4e", 0.1654, 0.1235, 0.8119], ["P", "4e", 0.3422, 0.6183, 0.1298]], "relaxed_in": "r²SCAN", "starting_structure": "a calculated one from the Materials Project"}, "values": {"conductivity_W_per_m_K": 54, "conductivity_by_axis_W_per_m_K": {"a": 50, "b": 55, "c": 56}, "isotopically_pure_conductivity_W_per_m_K": 54, "conductivity_in_100_nm_grains_W_per_m_K": 17, "conductivity_by_axis_within_one_100_nm_grain_W_per_m_K": {"a": 14, "b": 18, "c": 17}, "frequency_below_which_heat_is_carried_in_100_nm_grains_cm-1": {"50%": 109, "90%": 190}, "percent_of_heat_by_the_lowest_three_branches_in_100_nm_grains": 70, "lattice_thermal_diffusivity_mm2_per_s": 24, "isochoric_heat_capacity_MJ_per_m3_K": 2.23, "heat_carriers": {"median_free_path_nm": 300, "median_speed_km_per_s": 3.6, "median_lifetime_ps": 76, "percent_of_heat_capacity_that_carries_half_the_heat": 1.4}, "frequency_below_which_heat_is_carried_cm-1": {"50%": 83, "90%": 135}, "percent_of_heat_by_frequency_cm-1": {"0 to 40": 12, "40 to 60": 16, "60 to 80": 19, "80 to 100": 22, "100 to 120": 15, "120 to 140": 7, "140 to 160": 4, "over 160": 5}, "percent_of_heat_by_branch": {"1": 37, "2": 25, "3": 26, "4": 4, "5": 2, "6": 1, "7 to 36": 6}, "modes_that_carry_the_most_heat": [{"branch": 3, "at": "q = (1/9, 0, −1/9)", "equivalent_wavevectors": 2, "frequency_cm-1": 49, "speed_km_per_s": 6.1, "lifetime_ps": 300, "percent_of_heat": 2.4}, {"branch": 1, "at": "q = (1/9, 0, 0)", "equivalent_wavevectors": 2, "frequency_cm-1": 24, "speed_km_per_s": 3.5, "lifetime_ps": 740, "percent_of_heat": 1.9}, {"branch": 3, "at": "q = (0, 1/9, 1/9)", "equivalent_wavevectors": 4, "frequency_cm-1": 60, "speed_km_per_s": 6.2, "lifetime_ps": 130, "percent_of_heat": 1.9}, {"branch": 3, "at": "q = (1/9, 1/9, 0)", "equivalent_wavevectors": 4, "frequency_cm-1": 59, "speed_km_per_s": 6.0, "lifetime_ps": 140, "percent_of_heat": 1.8}, {"branch": 1, "at": "q = (0, 1/9, 0)", "equivalent_wavevectors": 2, "frequency_cm-1": 21, "speed_km_per_s": 3.4, "lifetime_ps": 700, "percent_of_heat": 1.6}, {"branch": 3, "at": "q = (1/9, 1/9, −1/9)", "equivalent_wavevectors": 4, "frequency_cm-1": 66, "speed_km_per_s": 6.2, "lifetime_ps": 110, "percent_of_heat": 1.5}, {"branch": 1, "at": "q = (0, 0, 1/9)", "equivalent_wavevectors": 2, "frequency_cm-1": 24, "speed_km_per_s": 3.7, "lifetime_ps": 500, "percent_of_heat": 1.4}, {"branch": 3, "at": "q = (0, 0, 1/9)", "equivalent_wavevectors": 2, "frequency_cm-1": 46, "speed_km_per_s": 6.7, "lifetime_ps": 140, "percent_of_heat": 1.3}], "heat_capacity_weighted_anharmonic_linewidth_percent_of_frequency": 0.32, "cubic_forces_at_classical_thermal_displacements_percent_of_harmonic": 10, "four_phonon_percent_of_heat_carrying_phonons_scattering": 1, "tunnelling_percent_of_conductivity": 0}, "ground_state": {"method": "r²SCAN", "program": "dft", "energy_above_hull_meV_per_atom": 0, "magnetic_order": "none"}, "notes_on_the_results": {"notes": ["The conductivity would be 1% higher without four-phonon scattering, and unchanged in the relaxation-time approximation.", "Our own correction for the longest sound waves, which phono3py's mesh samples poorly, gives 11% of the conductivity.", "By the fitted force constants, the lowest optical mode at Γ is 133 cm⁻¹, moving the atoms mostly along a, with 86% of its kinetic energy on Ir and 14% on P; and the lowest mode of the waves that double the cell, at q = (1/2, 0, 0), is 87 cm⁻¹, moving the atoms mostly along c, with 79% of its kinetic energy on Ir and 21% on P (12% on P1).", "A separate calculation of its harmonic spectrum, by frozen waves, found no imaginary mode at its own wavevectors.", "The remaining notes are on the crystal's structure and ground state.", "At its size, the gap in r²SCAN is typically 20 to 40% too narrow, by our tests, and can be under half the real one."]}, "run_times": {"this_property": ["Drawing of randomly displaced supercells: 2 s on 4 vCPUs (AMD EPYC).", "r²SCAN single point, 96 runs: from 7 s (48 atoms, 2×2×2 k-mesh) to 26 s (60 atoms, 16 k-points) on 16 vCPUs (AMD EPYC), summing to 19 min.", "r²SCAN single point, 26 runs: from 17 s (36 atoms, 9 k-points) to 24 s (36 atoms, 12 k-points) on 4 vCPUs (AMD EPYC), summing to 9.1 min.", "r²SCAN DFPT permittivity and Born charges with their ground state (12 atoms, 80 k-points, further k-points of its own for the field's response): 23 s on 16 vCPUs (AMD EPYC).", "phono3py and FourPhonon, phonon Boltzmann transport with three-phonon scattering and randomly sampled four-phonon processes, after a fit of force constants to given forces (12 atoms, 729 three-phonon q-points): 5.8 min on 16 vCPUs (Intel Xeon).", "Together these used 7.4 vCPU-hours."]}}